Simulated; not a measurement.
{"property": "hyperfine couplings of a paramagnetic defect, as ESR and ENDOR would see them", "host": "SiGe, ordered as zinc blende (the real alloy is random)", "formula": "SiGe", "defect": "N on a site of Si", "symbol": "N_Si", "charge": 0, "spin_S": "1/2", "method": "Every coupling is calculated by DFT, and not measured, in the plane-wave PAW program VASP 6.6.1 (a patched build), with the tensors as in Szász, Hornos, Marsman and Gali (Phys. Rev. B 88, 075202). Each is under its method's name: the screened hybrid HSE06; DD-PBE0, an unscreened hybrid with a share of 1/ε∞ = 0.081 of exact exchange (with ε∞ from HSE06 in our DFT code); the meta-GGA r²SCAN; or the GGA PBEsol. With less exact exchange a trapped carrier tends to spread further. The cell has 216 sites, on r²SCAN's lattice from our DFT code, with the Γ point alone, a cutoff of 400 eV and the PAW files Ge_GW, N and Si_GW. The starting structure and the spin came from an earlier search over sites, shapes and spins, in r²SCAN and HSE06 in our DFT code. HSE06 relaxed it at that spin, aiming at forces under 0.05 eV/Å. Each method was then made self-consistent at that one structure and spin, from HSE06's orbitals. To show the one k-point's error, which is probably smaller in the hybrids, PBEsol was also run on a 2×2×2 Monkhorst–Pack mesh. The contact term includes VASP's perturbative term for the core's polarisation at N, which VASP finds with a GGA's potential in every method. It leaves out the frozen core's polarisation at Ge and Si. No quadrupole coupling is given for Ge, as the field gradient there depends too much on the PAW file or on spin–orbit coupling. The calculation is scalar-relativistic, with no spin–orbit coupling, and so has no g shift and no orbital term. It has no vibrations either. Nuclear spins, moments and abundances are from EasySpin's table, after Stone (IAEA INDC(NDS)-0658 and 0650).", "lab_check": "For nuclei other than transition-metal guests' own, the method passed its check against 73 measured couplings of 45 centres: HSE06's median error in a coupling's size was 7%, with 65 within 30%. DD-PBE0's was 7%, r²SCAN's 10% and PBEsol's 19%. HSE06's median error in 16 measured quadrupole couplings' sizes was 8%, and 58 of 71 centres had the point group of their source's model. Signs weren't checked, and many of the measured values were read from abstracts or from others' tables. Another 8 measured centres have no finished calculation.", "known_error": "In tests in HSE06 on a few centres, the largest coupling of the atom with the most spin changed by up to 7% in a cell twice as large (5 centres, in SiC, AlN, Si₃N₄ and HfO₂), by up to 3% with a higher cutoff and finer grids (9 centres), and by under 1% when relaxed further (10). In the first two of those tests, weaker couplings changed by up to 11% and 6%. All of those were at the Γ point. For five more centres in smaller cells of InGaZnO₄, In₂O₃ and ZnO, three of them at a mean-value point, the higher cutoff and finer grids changed none by over 4%. In narrower gaps the spin reaches further, and the errors are larger: for Se⁺ in Si, in PBEsol, 512 sites on a mesh changed the nearest Si's coupling by about 20%, and a weaker one by over a factor of two. Each PAW file was tested on a few small radicals or free ions, against all-electron X2C in PySCF in the same functional, with the coupling's operator by our own code. Each isotope below has VASP's error in a for the worst test with s-like spin, and for the worst with pure p or d spin, whose a comes from polarisation alone, where there was such a test. Those errors are percentages of the all-electron HSE06 value, and a positive one lies on the side away from zero. With p or d spin, much of r²SCAN's and PBEsol's difference from HSE06 in a is this error in the core's treatment, so b and the atoms' spins compare the functionals more fairly. The field gradients weren't tested in that way. Quadrupole couplings of B, Zn, Ga, Ge and In may be somewhat off. Searching 47 defects again, with three times the random moves, found a state that was over 0.1 eV lower at 5 of their 154 stable charges (3%), all in oxides.", "definitions": "Couplings are for H = S·A·I, with the state's whole spin S, and include the sign of the isotope's magnetic moment. The isotropic part a is the contact term. The axial part b is half of the dipolar principal value of largest size, so an axial tensor has a + 2b along its axis and a − b across it. At g = 2, 28.0 MHz splits a line by 1 mT. Vzz is the electric field gradient's principal value of largest size, and η is |Vxx − Vyy|/|Vzz|. In the methods other than HSE06, b and Vzz are from the principal values whose axes lie nearest to HSE06's. An atom's spin is the net spin, in electrons, of all the space that is nearer to it than to any other atom, so a vacancy's is shared among its neighbours. The parts by angular momentum are those within its PAW sphere, which misses much of a diffuse orbital and can take in some of a neighbour's. Places are in Å from the defect's middle. They and the axes are in the Cartesian frame of the primitive cell below. A small v is a vacancy.", "structure_in_HSE06": {"in_words": "One N lies on a 4-fold site of Si, with 4 Ge at 2.11 to 2.13 Å.", "atoms_as_element_x_y_z_spin": ["N 0.00 0.00 0.00 0.08", "Ge 1.22 -1.22 1.22 0.10", "Ge -1.23 -1.23 -1.23 0.10", "Ge 1.23 1.23 -1.23 0.10", "Ge -1.23 1.23 1.23 0.10"]}, "spin_on_all_atoms_by_element": {"HSE06": {"Ge": 0.59, "N": 0.08, "Si": 0.33}, "DD-PBE0": {"Ge": 0.57, "N": 0.09, "Si": 0.35}, "r²SCAN": {"Ge": 0.57, "N": 0.09, "Si": 0.34}, "PBEsol": {"Ge": 0.55, "N": 0.09, "Si": 0.36}, "PBEsol on the mesh": {"Ge": 0.56, "N": 0.09, "Si": 0.35}}, "isotopes": {"¹⁴N": {"I": "1", "γ/2π_MHz/T": 3.078, "Q_barn": 0.02044, "natural_abundance_percent": 99.632, "tests_on_radicals": {"with s-like spin": {"all_electron_a_in_HSE06_MHz": 127, "VASP's_error_percent": {"HSE06": 2, "r²SCAN": 13, "PBEsol": 5}}, "with pure p spin": {"all_electron_a_in_HSE06_MHz": 26.2, "VASP's_error_percent": {"HSE06": 6, "r²SCAN": 67, "PBEsol": 22}}, "VASP's_error_in_b_in_HSE06_percent": 3}}, "⁷³Ge": {"I": "9/2", "γ/2π_MHz/T": -1.49, "Q_barn": -0.19, "natural_abundance_percent": 7.73, "tests_on_radicals": {"with s-like spin": {"all_electron_a_in_HSE06_MHz": -209, "VASP's_error_percent": {"HSE06": 1, "r²SCAN": -2, "PBEsol": 1}}, "with pure p spin": {"all_electron_a_in_HSE06_MHz": -60.2, "VASP's_error_percent": {"HSE06": -3, "r²SCAN": -14, "PBEsol": 0}}, "VASP's_error_in_b_in_HSE06_percent": 1}}, "²⁹Si": {"I": "1/2", "γ/2π_MHz/T": -8.465, "natural_abundance_percent": 4.6832, "tests_on_radicals": {"with s-like spin": {"all_electron_a_in_HSE06_MHz": -416, "VASP's_error_percent": {"HSE06": 1, "r²SCAN": -5, "PBEsol": 2}}, "with pure p spin": {"all_electron_a_in_HSE06_MHz": -145, "VASP's_error_percent": {"HSE06": 3, "r²SCAN": -15, "PBEsol": 8}}, "VASP's_error_in_b_in_HSE06_percent": -1}}}, "about_the_shells": "No symmetry was imposed on the runs. The approximate point group has those of the crystal's operations that keep the nearby atoms within 0.07 Å (0.2 Å in a flexible network, if its bonds match), and the main spins and their couplings within 15%, in HSE06 or on a mesh if one was run. Spins and tensors are averaged over it, since the supercell and its k-point often have less symmetry than the defect. Where they split like nuclei by more than that, the group found is too low. A shell is the nuclei of one element that lie about as far from the defect's middle and whose principal values match within about 5% of the largest, by symmetry or by chance. Its values are their mean, and its place, neighbours and axis are those of one of them. Only the defect's own atoms, those with the most spin and the most strongly coupled are given, and none that lies nearly as close to the defect's image in the next cell. The values are for one frozen structure, whose spin can be gathered on fewer atoms than ESR finds. A real centre that hops or tunnels between like distortions shows their average, and one on another of the host's sites may differ.", "approximate_point_group": "Td", "shells": [{"nucleus": "¹⁴N", "count": 1, "role": "the defect's own", "place_Å": "0.00 0.00 0.00", "from_the_nearest_atom_with_the_most_spin_Å": 2.11, "neighbours": "4 Ge at 2.11 to 2.13 Å", "spin_on_each_atom": {"HSE06": 0.078, "DD-PBE0": 0.085, "r²SCAN": 0.086, "PBEsol": 0.091, "PBEsol on the mesh": 0.09}, "spin_in_its_sphere_in_HSE06": {"s": 0.066, "p": -0.013}, "isotropic_a_MHz": {"HSE06": 221, "DD-PBE0": 204, "r²SCAN": 211, "PBEsol": 189, "PBEsol on the mesh": 186}, "core's_part_of_a_in_HSE06_MHz": 6.83, "axial_b_MHz": {"HSE06": 0.0, "DD-PBE0": 0.0, "r²SCAN": 0.0, "PBEsol": 0.0, "PBEsol on the mesh": 0.0}, "principal_values_in_HSE06_MHz": [221, 221, 221], "quadrupole_coupling_eQVzz/h_MHz": {"HSE06": 0.0, "DD-PBE0": 0.0, "r²SCAN": 0.0, "PBEsol": 0.0, "PBEsol on the mesh": 0.0}}, {"nucleus": "⁷³Ge", "count": 4, "role": "the one with the most spin in HSE06", "place_Å": "1.23 1.23 -1.23", "neighbours": "1 N at 2.13 Å and 3 Si at 2.44 Å", "spin_on_each_atom": {"HSE06": 0.096, "DD-PBE0": 0.089, "r²SCAN": 0.092, "PBEsol": 0.082, "PBEsol on the mesh": 0.083}, "spin_in_its_sphere_in_HSE06": {"s": 0.011, "p": 0.035, "d": 0.002}, "isotropic_a_MHz": {"HSE06": -37.6, "DD-PBE0": -35.3, "r²SCAN": -38.7, "PBEsol": -31.3, "PBEsol on the mesh": -28.8}, "axial_b_MHz": {"HSE06": -3.59, "DD-PBE0": -3.33, "r²SCAN": -3.4, "PBEsol": -3.06, "PBEsol on the mesh": -3.22}, "principal_values_in_HSE06_MHz": [-44.8, -34.0, -34.0], "axis_of_b_in_HSE06": "0.58 0.58 -0.58"}, {"nucleus": "²⁹Si", "count": 12, "place_Å": "-0.01 -5.52 5.52", "from_the_nearest_atom_with_the_most_spin_Å": 6.2, "neighbours": "4 Ge at 2.40 to 2.42 Å", "spin_on_each_atom": {"HSE06": 0.008, "DD-PBE0": 0.008, "r²SCAN": 0.009, "PBEsol": 0.008, "PBEsol on the mesh": 0.008}, "spin_in_its_sphere_in_HSE06": {"s": 0.001, "p": 0.002}, "isotropic_a_MHz": {"HSE06": -12.0, "DD-PBE0": -12.5, "r²SCAN": -12.8, "PBEsol": -13.0, "PBEsol on the mesh": -12.0}, "axial_b_MHz": {"HSE06": -0.63, "DD-PBE0": -0.65, "r²SCAN": -0.71, "PBEsol": -0.62, "PBEsol on the mesh": -0.63}, "principal_values_in_HSE06_MHz": [-13.3, -11.5, -11.2], "axis_of_b_in_HSE06": "0.78 0.44 -0.44"}, {"nucleus": "⁷³Ge", "count": 12, "place_Å": "1.38 4.12 -4.12", "from_the_nearest_atom_with_the_most_spin_Å": 4.1, "neighbours": "4 Si at 2.40 to 2.43 Å", "spin_on_each_atom": {"HSE06": 0.012, "DD-PBE0": 0.012, "r²SCAN": 0.011, "PBEsol": 0.012, "PBEsol on the mesh": 0.011}, "spin_in_its_sphere_in_HSE06": {"s": 0.003, "p": 0.004}, "isotropic_a_MHz": {"PBEsol": -9.39, "PBEsol on the mesh": -6.14}, "axial_b_MHz": {"HSE06": -0.48, "DD-PBE0": -0.46, "r²SCAN": -0.5, "PBEsol": -0.43, "PBEsol on the mesh": -0.47}, "principal_values_in_HSE06_MHz": [-10.5, -9.22, -8.95], "axis_of_b_in_HSE06": "0.75 0.47 -0.47"}, {"nucleus": "²⁹Si", "count": 12, "caution": "Some of these results are doubtful; see the notes after them.", "place_Å": "0.01 -2.71 -2.72", "from_the_nearest_atom_with_the_most_spin_Å": 2.44, "neighbours": "4 Ge at 2.39 to 2.44 Å", "spin_on_each_atom": {"HSE06": 0.016, "DD-PBE0": 0.016, "r²SCAN": 0.015, "PBEsol": 0.016, "PBEsol on the mesh": 0.016}, "spin_in_its_sphere_in_HSE06": {"s": 0.001, "p": 0.001, "d": 0.001}, "isotropic_a_MHz": {"HSE06": -5.09, "DD-PBE0": -5.72, "r²SCAN": -5.27, "PBEsol": -5.67, "PBEsol on the mesh": -1.39}, "axial_b_MHz": {"HSE06": -0.91, "DD-PBE0": -0.87, "r²SCAN": -0.96, "PBEsol": -0.76, "PBEsol on the mesh": -0.77}, "principal_values_in_HSE06_MHz": [-6.92, -4.64, -3.73], "axis_of_b_in_HSE06": "0.86 -0.36 -0.36", "notes_on_the_results": {"caution": ["Between the one k-point and the mesh, PBEsol differs by over a third in this shell's largest hyperfine coupling, so every method is rough there."]}}, {"nucleus": "⁷³Ge", "count": 12, "caution": "Some of these results are doubtful; see the notes after them.", "place_Å": "6.92 1.39 -6.92", "from_the_nearest_atom_with_the_most_spin_Å": 8.05, "neighbours": "4 Si at 2.40 to 2.41 Å", "spin_on_each_atom": {"HSE06": 0.004, "DD-PBE0": 0.004, "r²SCAN": 0.004, "PBEsol": 0.004, "PBEsol on the mesh": 0.004}, "spin_in_its_sphere_in_HSE06": {"s": 0.001}, "isotropic_a_MHz": {"HSE06": -4.28, "DD-PBE0": -4.98, "r²SCAN": -4.54, "PBEsol": -5.13, "PBEsol on the mesh": -2.28}, "axial_b_MHz": {"HSE06": -0.1, "DD-PBE0": -0.09, "r²SCAN": -0.11, "PBEsol": -0.09, "PBEsol on the mesh": 0.03}, "principal_values_in_HSE06_MHz": [-4.48, -4.26, -4.11], "notes_on_the_results": {"caution": ["Between the one k-point and the mesh, PBEsol differs by over a third in this shell's largest hyperfine coupling, so every method is rough there."]}}, {"nucleus": "⁷³Ge", "count": 12, "caution": "Some of these results are doubtful; see the notes after them.", "place_Å": "4.15 6.93 -4.16", "from_the_nearest_atom_with_the_most_spin_Å": 7.05, "neighbours": "4 Si at 2.40 to 2.41 Å", "spin_on_each_atom": {"HSE06": 0.001, "DD-PBE0": 0.002, "r²SCAN": 0.001, "PBEsol": 0.002, "PBEsol on the mesh": 0.001}, "spin_in_its_sphere_in_HSE06": {"s": 0.001}, "isotropic_a_MHz": {"HSE06": -4.19, "DD-PBE0": -4.83, "r²SCAN": -4.34, "PBEsol": -5.31, "PBEsol on the mesh": -1.02}, "axial_b_MHz": {"HSE06": -0.03, "DD-PBE0": -0.03, "r²SCAN": -0.03, "PBEsol": -0.02, "PBEsol on the mesh": 0.02}, "principal_values_in_HSE06_MHz": [-4.24, -4.17, -4.16], "notes_on_the_results": {"caution": ["Between the one k-point and the mesh, PBEsol differs by over a third in this shell's largest hyperfine coupling, so every method is rough there."]}}, {"nucleus": "⁷³Ge", "count": 12, "place_Å": "1.38 -6.92 1.38", "from_the_nearest_atom_with_the_most_spin_Å": 5.71, "neighbours": "4 Si at 2.40 Å", "spin_on_each_atom": {"HSE06": 0.0, "DD-PBE0": 0.0, "r²SCAN": 0.0, "PBEsol": 0.0, "PBEsol on the mesh": 0.001}, "isotropic_a_MHz": {"HSE06": -1.37, "DD-PBE0": -1.47, "r²SCAN": -1.55, "PBEsol": -1.62, "PBEsol on the mesh": -1.21}, "axial_b_MHz": {"HSE06": -0.01, "DD-PBE0": -0.01, "r²SCAN": -0.01, "PBEsol": -0.01, "PBEsol on the mesh": -0.03}, "principal_values_in_HSE06_MHz": [-1.4, -1.36, -1.36]}], "agreement_between_methods": {"about": "Each is against HSE06. The overlap is 1 − Σ|s − s′|/Σ(|s| + |s′|) over all atoms, and is 1 where their spins are the same. The counts and the mean are over the shells above that have a principal value of 5 MHz or more in HSE06, and the mean is of the changes' sizes, in the principal value whose axis lies nearest to that of HSE06's largest.", "DD-PBE0": {"overlap_of_the_atoms'_spins": 0.97, "shells_with_the_same_sign_of_a": "5 of 5", "same_strongest_shell": true, "mean_change_in_the_largest_principal_value_percent": 5}, "r²SCAN": {"overlap_of_the_atoms'_spins": 0.97, "shells_with_the_same_sign_of_a": "5 of 5", "same_strongest_shell": true, "mean_change_in_the_largest_principal_value_percent": 4}, "PBEsol": {"overlap_of_the_atoms'_spins": 0.94, "shells_with_the_same_sign_of_a": "5 of 5", "same_strongest_shell": true, "mean_change_in_the_largest_principal_value_percent": 9}}, "host_crystal": {"space_group": "F-43m", "primitive_cell_Å": ["2.7734 -2.7734 0.0000", "-2.7734 0.0000 -2.7734", "2.7734 2.7734 0.0000"], "supercell_matrix": [[3, 6, 3], [3, 0, 3], [3, 0, -3]], "nearest_image_Å": 16.6}, "run_times": ["a rough start in PBEsol or PBEsol+U, an HSE06 relaxation, and the couplings in HSE06 and then in the three other methods, and in PBEsol on a mesh, in VASP (216 atoms): 8,310 s on 32 vCPUs (AMD EPYC)."]}